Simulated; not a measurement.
{"formula": "InCl3", "space_group": "C2/m", "property": "large polarons", "method": {"name": "r²SCAN+rVV10, by Fröhlich's model and Feynman's solution of it, from the band masses, the Born charges and the vibrations at Γ, with the response to a field in r²SCAN", "program": "dft", "known_error": "In our tests on six simple semiconductors and halides, the electrons' coupling lay within 20% of the value that follows from measurements in five (listed by Devreese, arXiv:cond-mat/0004497) and was half of it in CuCl (whose measured phonon we took from memory), and holes, edges of d or f bands and compounds of Pb, Bi or Po weren't tested."}, "notes": ["Spin–orbit coupling is left out. Where an edge is made of the levels of In, other than s levels, it can change that carrier's mass severalfold, and the other values change with the mass.", "Masses are in electron masses, at the polar phonons' energy from each band edge, and α is the Fröhlich coupling. The model leaves out short-range forces, which can trap a carrier whatever its α.", "Here k is in the reciprocal vectors of the cell that is given.", "The remaining notes are on the crystal's structure and ground state.", "The gap of a halide in r²SCAN+rVV10 is typically 25 to 35% too narrow, by our tests."], "caution": "Some of these results are doubtful; see the notes after them.", "structure": {"cell": {"a": 6.413, "b": 11.092, "c": 6.277, "beta": 109.52}, "sites": [["In", "4g", 0, 0.1664, 0], ["Cl", "4i", 0.2269, 0, 0.2457], ["Cl", "8j", 0.2458, 0.1751, 0.758]], "relaxed_in": "r²SCAN+rVV10", "starting_structure": "a calculated one from the Materials Cloud three-dimensional crystals database, as copied in the data set Massive Atomic Diversity"}, "values": {"electron_frohlich_coupling": 2.28, "electron_polaron_binding_meV": 67, "electron_polaron_mass_m_e": 0.82, "hole_frohlich_coupling": 5.09, "hole_polaron_binding_meV": 157, "hole_polaron_mass_m_e": null, "mean_longitudinal_polar_phonon_meV": 29}, "ground_state": {"method": "r²SCAN+rVV10", "program": "dft", "energy_above_hull_meV_per_atom": 0, "magnetic_order": "none"}, "notes_on_the_results": {"notes": ["ε∞ is 3.16 and ε₀ is 5.89, and 1/ε∞ − 1/ε₀, as a mean over directions, is 0.141. The longitudinal polar modes that screen most lie between 16 and 37 meV.", "Electrons, at Γ: the conductivity mass is 0.53, and α uses ⟨√m⟩² = 0.53. Summed over the polar modes, α is 2.28, and with a mean phonon of 29 meV the length √(ħ/2mω) is 15.9 Å. The polaron is bound by 67.1 meV, and its mass is 0.82.", "Holes, at the zone-boundary point k = (0, 1, 0): the conductivity mass is 2.2, and α uses ⟨√m⟩² = 2.6. Summed over the polar modes, α is 5.09, and with a mean phonon of 29 meV the length √(ħ/2mω) is 7.2 Å. The polaron is bound by 157 meV, and its mass is 15. With the band's anisotropy, the coupling is taken to add to the polaron's mass as α = 6.03 would in a round band. By direction and band, the masses run from about 1.1 to 6.5 or more, so one mass stands for them only roughly. The polaron's mass counts as no value, since at so strong a coupling it rises steeply with any error in α, and the carrier may trap itself."]}, "run_times": {"this_property": ["r²SCAN+rVV10 finite-difference Γ-point phonons with their ground state (8 atoms, 40 k-points): 24 s on 16 vCPUs (AMD EPYC).", "r²SCAN DFPT permittivity and Born charges with their ground state (8 atoms, 40 k-points, further k-points of its own for the field's response): 10 s on 16 vCPUs (AMD EPYC).", "r²SCAN+rVV10 single point with band energies, 2 runs (8 atoms, 40 k-points, bands at 105 k-points): 6 to 7 s each on 16 vCPUs (AMD EPYC).", "r²SCAN+rVV10 single point with band energies, 3 runs (8 atoms, 40 k-points): from 5 s to 6 s (both of those: bands at 10 k-points) on 4 vCPUs (AMD EPYC), summing to 16 s.", "Together these used 14 vCPU-minutes."]}}